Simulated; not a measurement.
{"formula": "LaNiRhZn", "space_group": "R3m", "property": "optical response and colour of a metal", "method": {"name": "r²SCAN", "program": "dft", "known_error": "In our tests on 21 metals, its reflectance near 633 nm missed the measured one by 4 percentage points in the median, but by 19 to 28 in copper, TiN and AuAl₂, and in an earlier test by 38 in VN."}, "notes": ["The spectrum is that of independent particles, without local fields or spin–orbit coupling. The free electrons' damping isn't calculated, but taken as 0.1 eV. The transitions between bands are smeared by 0.1 eV, and their lifetimes, which would smooth peaks and dips, are left out.", "A reflectance is a flat surface's at normal incidence, and the colour is that of its mirror reflection in daylight. They and ε are means over polarisations. The film is free-standing and has that mean ε, and the sunlight is AM1.5G. The sphere is far smaller than the wavelength, and a value for a range is a mean over photon energy.", "r²SCAN misplaces the f levels of La, so the transitions from or to them are unreliable.", "The lowest plasmon is taken as the first energy at which ε₁ rises through zero with an ε₂ under 2, or under 5 if that zero is sharp. The strongest peak of energy loss can lie far higher. Over 8 eV ε₁ often grazes zero, so the plasmon can be many eV wide, and another zero could have counted. Its energy hasn't been tested against measurement."], "values": {"unscreened_plasma_energy_of_free_electrons_eV": 4.49, "least_unscreened_plasma_energy_over_polarisations_eV": 3.13, "polarisation_of_plasmon_and_onset": "across c", "lowest_plasmon_eV": 11.46, "interband_onset_eV": null, "reflectance_percent": {"450 nm": 55, "550 nm": 56, "633 nm": 56, "650 nm": 57}, "permittivity_at_633_nm": {"ε1": -1.5, "ε2": 20}, "interband_ε2": {"0.5 eV": 41, "0.75 eV": 42, "1 eV": 28, "1.25 eV": 18, "1.5 eV": 19, "2 eV": 19, "3 eV": 13, "5 eV": 5.0}, "plasmonic_quality_−ε1/ε2_at_633_nm": 0.07, "colour_CIELAB": {"L*": 79, "a*": -1, "b*": 1, "C*": 2}, "sunlight_absorbed_by_an_opaque_piece_percent": 42, "daylight_through_a_10_nm_film_percent": 23, "width_of_hyperbolic_range_eV": 0.0, "absorption_of_a_small_sphere_in_water_um2_per_um3": {"400 to 700 nm": 16, "700 to 1350 nm": 5.5}, "mean_interband_ε2_from_800_to_2500_nm": 29}, "structure": {"cell": {"a": 4.313, "c": 14.298}, "sites": [["La", "3a", 0, 0, 0], ["Ni", "3a", 0, 0, 0.1894], ["Rh", "3a", 0, 0, 0.803], ["Zn", "3a", 0, 0, 0.4995]], "relaxed_in": "r²SCAN", "starting_structure": "a calculated one from the Alexandria database"}, "ground_state": {"method": "r²SCAN", "program": "dft", "energy_above_hull_meV_per_atom": 76, "magnetic_order": "none"}, "notes_on_the_results": {"notes": ["The free electrons' plasma energy is 4.49 eV (5.0 across c and 3.1 along c). The plasmon is given for light polarised across c, where the crystal conducts best. That polarisation's ε₁ first rises through zero at 8.45 eV, but with an ε₂ of 2.1 that is too damped to count as a plasmon. With such a loss a zero counts only if its width is under a fifth of its energy, and this one's width is 2.08 eV. The lowest zero that is sharp, or has little loss, is the plasmon at 11.46 eV.", "Up to 8 eV, the mean ε₂ of the transitions between bands has local peaks of 47 at 0.6 eV and 25 at 1.7 eV. For light polarised across c, the ε₂ of the transitions between bands is already over 1 at 0.3 eV, the lowest energy that is looked at, so no onset is given. A clear window, in which it stays under 1 just above the plasmon, is looked for only where the plasmon lies under 5 eV.", "At 633 nm, by axis, ε is −4.3 + 19i across c and 4.2 + 22i along c. Depending on the polarisation, it reflects 58% across c and 52% along c, a contrast of 5 points by the unrounded values.", "The absorption of a small sphere of it in water has no strong, clear peak between 0.5 and 5 eV, but rises to 106 μm² per μm³ by 5 eV. The sphere's plasmon needs ε₁ near −3.5 and a small ε₂.", "From 0.47 eV to 2.56 eV, ε₁ is negative for one polarisation and positive for another. But to count as hyperbolic it has to be larger in size than ε₂ in both, and no such range is 0.05 eV wide. Within that stretch it comes nearest at 1.27 eV, where ε is −11 + 18i across c and 11 + 19i along c."]}, "run_times": {"this_property": ["r²SCAN single point with independent-particle optics (4 atoms, 800 k-points, 75 bands, k·p interpolation between the k-points): 67 s on 4 vCPUs (AMD EPYC)."]}}